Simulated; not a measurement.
{"formula": "Co1.5Pd0.5MnAl", "space_group": "Fm-3m", "property": "random alloy", "of": {"alloy": "(Co1-xPdx)2MnAl", "x": 0.25}, "method": {"name": "r²SCAN on a special quasirandom cell of 64 atoms, at 0 K and without the entropy of mixing", "program": "The DFT code, and icet 4.0 for the arrangement", "known_error": "We have no test on such alloys, and in our tests on eight alloys of two metals, the mixing energy missed the measured or fitted one by 17 meV per atom on average, and by 48 in Cu–Au."}, "notes": ["In our tests on metals, r²SCAN made strong magnets' moments 14% too large on average, and gave moments to many that have no magnetic order, which can also shift a mixing energy.", "The distances are means over each shared site's 8 nearest atoms.", "r²SCAN puts the magnetic metals Cr, Fe and Co too low in energy beside many of their compounds, so one that has been made can seem unstable, most of all where that element is among its competing phases. In our tests, the formation energies of CoSb, Co₂P, Zr₂Co, HfCo₂, FeGe, FeSi and Cr₃Si lay about 0.1 to 0.2 eV per atom above measured ones, but those of Pt's alloys with Cr or Fe (CrPt₃, FePt, FePt₃ and Fe₃Pt) lay about as far below."], "values": {"mixing_energy_meV_per_atom": -0.7, "interaction_parameter_eV_per_shared_site": -0.007, "formation_energy_eV_per_atom": -0.447, "net_spin_moment_μB_per_atom": 1.17, "mean_sizes_of_spin_moments_in_atomic_spheres_μB": {"Co": 1.14, "Pd": 0.19, "Mn": 3.24, "Al": 0.09}, "density_g_per_cm3": 7.57, "volume_Å3_per_atom": 12.26, "volume_above_vegards_law_percent": 1.4, "mean_nearest_neighbour_distances_Å": {"Co–Mn": 2.49, "Co–Al": 2.5, "Pd–Mn": 2.59, "Pd–Al": 2.57}}, "structure": {"cell": {"a": 5.81}, "sites": [[{"Co": 0.75, "Pd": 0.25}, "8c", 0.25, 0.25, 0.25], ["Mn", "4a", 0, 0, 0], ["Al", "4b", 0.5, 0.5, 0.5]], "relaxed_in": "r²SCAN", "starting_structure": "one between the relaxed Co2MnAl and Pd2MnAl, both begun in the structure of Co2MnAl, which is a calculated one from the Materials Project"}, "ground_state": {"method": "r²SCAN", "program": "dft", "energy_above_hull_meV_per_atom": 13}, "notes_on_the_results": {"notes": ["Among measured and predicted phases the hull is of CoAl (Pm-3m), PdAl (P2_13), MnCo2 (Cmmm) and Mn2Co (I4/mmm), and lies 14 meV per atom below the end members in this structure, from which the mixing energy is taken.", "The mixing energy takes the end members on the cell's own k-points, and would be −0.7 meV per atom with them on their usual meshes. In our tests on small cells of metals, the k-points left errors of up to 4 meV per atom in the mixing energy.", "The cell's spins were started in the ferromagnetic order that was found for Co2MnAl, but any on Pd as they lie in Pd2MnAl. No other start was tried, so a lower state may exist, and a real alloy's spins may be disordered. The mixing energy is taken from each end member's own lowest state, which for Pd2MnAl is ferromagnetic.", "The structure is the supercell's average, in Co2MnAl's symmetry, and the atoms lie up to 0.17 Å from its sites. A learned potential took the relaxation's first steps, and DFT finished it.", "The formation energy is relative to ferromagnetic fcc Co (lower in r²SCAN than its usual form), fcc Pd (ferromagnetic in r²SCAN, unlike the real metal; the moments lower that metal by about 10 meV per Pd atom), antiferromagnetic δ-Mn (lower in r²SCAN than its usual form) and fcc Al."]}, "run_times": {"this_property": ["r²SCAN single point, 8 runs: from 4 s (4 atoms, 6×6×6 k-mesh, spin-polarised) to 14 s (8 atoms, 864 k-points, spin-polarised) on 4 vCPUs (AMD EPYC), summing to 64 s.", "r²SCAN single point, 2 runs (16 atoms, spin-polarised): 10 s (256 k-points, light settings) and 14 s (490 k-points) on 16 vCPUs (AMD EPYC).", "r²SCAN relaxation (4 atoms, 1,024 k-points, spin-polarised, 5 steps): 9 s on 4 vCPUs (AMD EPYC).", "r²SCAN relaxation, 5 runs (spin-polarised): from 7 s (8 atoms, 500 k-points, 6 steps) to 14 s (16 atoms, 210 k-points, 6 steps) on 16 vCPUs (AMD EPYC), summing to 50 s.", "r²SCAN single point, 3 runs (spin-polarised, light settings): from 12 s (4 atoms, 1,024 k-points) to 1.7 min (8 atoms, 512 k-points) on 4 vCPUs (AMD EPYC), summing to 2.3 min.", "r²SCAN single point with band energies, 2 runs (4 atoms, 17×17×17 k-mesh, spin-polarised): 11 s (bands at 5 k-points) and 14 s (bands at 145 k-points) on 4 vCPUs (AMD EPYC).", "The learned potential PET-OMat, first guess at the structure, which DFT may not use (4 atoms): 9 s on 4 vCPUs (Intel Xeon).", "r²SCAN single point, 6 runs (spin-polarised): from 4 s (4 atoms, 6×6×6 k-mesh) to 10 s (4 atoms, 2,000 k-points) on 4 vCPUs (AMD EPYC), summing to 42 s.", "r²SCAN single point, 5 runs (spin-polarised): from 10 s (16 atoms, 256 k-points, light settings) to 7.2 min (64 atoms, 5×5×5 k-mesh) on 16 vCPUs (AMD EPYC), summing to 8.3 min.", "r²SCAN relaxation (4 atoms, 9×9×9 k-mesh, spin-polarised, 4 steps): 7 s on 4 vCPUs (AMD EPYC).", "r²SCAN relaxation, 6 runs (spin-polarised): from 9 s (4 atoms, 15×15×15 k-mesh, 4 steps) to 7.7 min (64 atoms, 4×4×4 k-mesh, 4 steps) on 16 vCPUs (AMD EPYC), summing to 9.8 min.", "r²SCAN single point with band energies (4 atoms, 16×16×16 k-mesh, bands at 132 k-points, spin-polarised): 15 s on 4 vCPUs (AMD EPYC).", "The learned potential PET-OMat, relaxations of the shaken end members, with the choice of their supercell (64 atoms): 22 s on 4 vCPUs (Intel Xeon).", "icet and the learned potential PET-OMat, search for a special quasirandom structure, and its relaxation to start DFT from (64 atoms): 21 s on 4 vCPUs (Intel Xeon).", "Together these used 5.5 vCPU-hours.", "Its runs, timed or not, include those on its pure end members."]}}